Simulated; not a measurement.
{"formula": "Sr2Bi3V3O14", "space_group": "P-1", "property": "Bader charges", "method": {"name": "r²SCAN, with Bader's analysis of the density", "program": "our DFT code", "known_error": "In our tests on over 100 crystals, our DFT code's and VASP's mean charges of an element differed by 0.01 e in the median, and by about 0.3 e at most, in perchlorates, where our DFT code's match a calculation with all the electrons."}, "notes": ["Sites are numbered by element in the order of the structure's list, and are given only where an element's atoms differ by 0.05 e or more.", "A Bader charge is not an oxidation state: in a salt it's usually smaller, and in an alloy it also counts how the atoms share the space.", "Our own script averages the atoms' charges, and gives any maximum of the density on a bond between two like atoms of a non-metal or metalloid to those atoms.", "The values leave out spin–orbit coupling.", "The remaining notes are on the crystal's structure and ground state.", "With spin–orbit coupling a gap in r²SCAN is usually too narrow, so it needn't be nearer the real one than the gap without."], "caution": "The crystal's structure or ground state is in some doubt; see the notes after the results.", "values": {"mean_charges_e": {"Sr": 1.68, "Bi": 2.01, "V": 2.24, "O": -1.15}, "charges_of_unlike_sites_e": {"Bi1": 2.0, "Bi2": 1.96, "Bi3": 2.05, "O1": -1.08, "O2": -1.14, "O3": -1.14, "O4": -1.27, "O5": -1.1, "O6": -1.17, "O7": -1.11, "O8": -1.06, "O9": -1.18, "O10": -1.23, "O11": -1.19, "O12": -1.18, "O13": -1.09, "O14": -1.15}, "mean_basin_volumes_Å3": {"Sr": 17.1, "Bi": 19.1, "V": 7.5, "O": 15.5}}, "structure": {"cell": {"a": 7.227, "b": 7.112, "c": 14.374, "alpha": 100.13, "beta": 97.17, "gamma": 111.47}, "sites": [["Sr", "2i", 0.2289, 0.1109, 0.4294], ["Sr", "2i", 0.2572, 0.0843, 0.9424], ["Bi", "2i", 0.2059, 0.8451, 0.1691], ["Bi", "2i", 0.294, 0.3665, 0.2034], ["Bi", "2i", 0.2672, 0.6848, 0.6673], ["V", "2i", 0.2258, 0.6267, 0.421], ["V", "2i", 0.2387, 0.1749, 0.6993], ["V", "2i", 0.2736, 0.6115, 0.9263], ["O", "2i", 0.0013, 0.3627, 0.5678], ["O", "2i", 0.0098, 0.1303, 0.7316], ["O", "2i", 0.1194, 0.3742, 0.9401], ["O", "2i", 0.1217, 0.0608, 0.107], ["O", "2i", 0.1613, 0.6798, 0.8352], ["O", "2i", 0.1712, 0.3812, 0.3504], ["O", "2i", 0.1778, 0.0122, 0.5893], ["O", "2i", 0.3412, 0.8096, 0.3652], ["O", "2i", 0.3395, 0.8159, 0.0268], ["O", "2i", 0.4012, 0.1632, 0.2654], ["O", "2i", 0.3858, 0.6715, 0.5333], ["O", "2i", 0.3693, 0.4399, 0.6981], ["O", "2i", 0.3771, 0.1086, 0.7805], ["O", "2i", 0.5043, 0.6114, 0.9088]], "relaxed_in": "r²SCAN", "starting_structure": "a calculated one from the Materials Project"}, "ground_state": {"method": "r²SCAN", "program": "our DFT code", "energy_above_hull_meV_per_atom": 3, "magnetic_order": "none"}, "notes_on_the_results": {"notes": ["The remaining notes are on the crystal's structure and ground state.", "The ground state's band edges weren't searched for again with spin–orbit coupling, so its gap with that may be too wide.", "Without spin–orbit coupling, a wide gap in r²SCAN of an oxide of Bi is typically within about 10% of the measured edge of absorption."]}, "run_times": {"this_property": ["Our DFT code, r²SCAN single point with Bader charges (44 atoms, 72 k-points): 61 s on 16 vCPUs (AMD EPYC)."]}}